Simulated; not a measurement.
{"material": "amorphous SiO₂/largely crystalline HfO₂ with an oxide layer of 75% C and 25% La", "family": "dipole layers between amorphous silica and largely crystalline hafnia", "design": {"dopant": "La", "codopant": "C", "share": 75}, "added_cations_1e14_per_cm2": {"C": 5.44, "La": 1.81}, "method": "Learned potentials made this structure. NEP89 quenched the two films, and PET-MAD relaxed them, and then, with every mass set to 25 u, melted the middle of the stack at 5000 K, held it at 3200 K for 4.5 ps, cooled it to 1400 K in 9 ps and then to 100 K, and relaxed it. r²SCAN at 500 eV (PAW, Γ point, dipole correction) then relaxed it for up to 12 steps, towards 0.12 eV/Å. Atoms tagged 0 stayed where the potentials put them, and those tagged 2 moved as one body. The undoped stacks' and crystalline oxides' values were calculated beforehand in the DFT code, with the same PAW files. A threshold shift is the vacuum step of a blank, which is the same stack with a layer of HfO₂, less this stack's. In trials with C alone, no chain of bonds joined the silica to the hafnia in 12 of 16 cells. The shift of such a cell is that of two separate faces with the oxide between them, and not of a bonded gate stack. About half of the carbon was free CO₂.", "check_against_measurements": "This method missed its check: for six elements, differences between mean shifts were 0.32 V off, where 0.25 was allowed and predicting no change gives 0.44. That supports a large change's direction, and not its size. The other quantities are unchecked.", "limits": "There is no silicon channel, gate metal or fixed charge, and the layer was put at the interface by hand. The potentials have no explicit long-range electrostatics. PET-MAD's energies favour large dipoles more than r²SCAN's do, so it probably exaggerates differences between layers. The slab's free faces can set its gap. The melt's height is fixed by an assumed volume for each oxide, which the added thickness mostly repeats.", "note": "This is one small glass. Its step scatters from glass to glass by 0.6 to 1.2 V, depending on the layer, so only the mean of many is a prediction. A state's shares are as the DFT code divides it among the atoms, and another division would give other shares.", "zero_of_the_shifts": "The blank only adds HfO₂ to HfO₂, which should shift nothing, yet its vacuum step lies 0.26 ± 0.05 V from that of the stack with no layer, for an unknown cause. So the zero of these shifts is unsure by about that much, and those from the blank were mostly more negative than the measured ones.", "r2SCAN": {"vacuum_step_hafnia_less_silica_eV": -2.064, "slab_gap_eV": 3.426, "highest_filled_state_shares": {"O": 0.95, "Si": 0.01, "Hf": 0.01, "C": 0.03, "La": 0.0}, "lowest_empty_state_shares": {"O": 0.44, "Si": 0.0, "Hf": 0.52, "C": 0.01, "La": 0.03}, "threshold_shift_V": 1.066, "largest_force_left_eV_per_angstrom": 0.756, "dopants": {"C": {"effective_coordination_number": 2.12, "oxygen_bond_angstrom": 1.18, "share_of_its_oxygens_on_Si": 0.08, "share_of_its_oxygens_on_Hf": 0.08}, "La": {"effective_coordination_number": 3.42, "oxygen_bond_angstrom": 2.268, "share_of_its_oxygens_on_Si": 0.38, "share_of_its_oxygens_on_Hf": 0.5}}, "Si_O_Si_bridges": 44, "oxygens_on_one_Si": 8, "O_O_bonds": 0}, "structure_from_the_learned_potentials": {"cell_angstrom": [10.5, 10.5, 30.0], "elements": "O O Si Si Si Si O Si O O O Si O O O O O O O O Si Si Si Si O O O O O O O Si O O O O O O Si O Si O O O Si Si Si Si O O Si Si Si O O O Si O O O O O O Si Si Si O O O O O O Hf O O O Hf O Hf O O Hf Hf O Hf O O O O Hf O Hf Hf O O O O O O O O O O O O O O O O Hf O O Hf Hf O Hf O O O O Hf Hf Hf O Hf Hf Hf Hf O O O O O O Hf O O O O Hf Hf O O Hf C C C O O O O C O C O O O O O O C La O O La O O", "tags": "01000011111001110101001001000010001001101101101111101111101100010011000011211122222122212221112211222121211111121222211212121221121122211211212111111111111111111111111", "positions_angstrom": [[1.488, 1.186, 6.85], [3.608, 1.502, 9.724], [5.208, 3.607, 6.194], [2.001, 6.512, 8.415], [0.108, 1.765, 7.544], [2.524, 10.424, 6.624], [0.212, 3.778, 10.999], [8.011, 1.037, 11.848], [3.58, 3.285, 11.637], [3.893, 0.638, 12.189], [6.972, 2.308, 11.963], [10.142, 4.735, 7.844], [2.964, 9.984, 8.143], [9.638, 8.89, 10.382], [4.73, 9.68, 10.169], [8.009, 0.387, 13.354], [0.076, 7.246, 5.05], [9.008, 7.726, 12.731], [6.92, 10.474, 6.062], [5.734, 9.238, 12.679], [5.449, 0.636, 6.396], [6.545, 5.991, 6.335], [4.146, 4.768, 11.404], [3.738, 6.014, 6.059], [5.057, 3.62, 7.81], [6.595, 3.786, 9.833], [7.717, 6.801, 5.579], [5.443, 2.107, 5.717], [2.614, 6.814, 5.226], [1.752, 9.341, 5.692], [2.328, 7.152, 9.842], [5.653, 4.68, 8.873], [9.348, 0.839, 7.035], [1.266, 7.563, 7.418], [7.211, 7.901, 10.401], [9.539, 5.99, 7.023], [3.376, 6.123, 7.644], [3.39, 8.484, 11.968], [9.522, 4.804, 10.605], [9.103, 8.836, 6.165], [4.496, 9.658, 11.794], [0.228, 1.77, 9.161], [10.342, 3.314, 7.064], [9.47, 1.586, 11.491], [6.877, 3.812, 11.411], [9.23, 7.217, 5.979], [3.175, 1.757, 11.263], [7.731, 5.451, 17.354], [4.473, 5.196, 9.873], [9.128, 4.432, 9.077], [0.25, 2.169, 10.736], [4.172, 0.146, 9.021], [2.465, 7.296, 11.445], [8.243, 4.657, 11.627], [9.959, 6.324, 10.632], [1.025, 7.664, 12.049], [9.998, 7.717, 11.48], [7.96, 9.428, 8.259], [1.583, 1.598, 11.422], [7.574, 0.012, 10.698], [6.523, 4.466, 5.768], [3.907, 4.44, 5.631], [3.986, 0.092, 5.876], [8.065, 9.154, 9.88], [1.427, 7.761, 5.802], [8.323, 10.082, 6.833], [5.672, 4.744, 12.102], [3.169, 5.903, 12.01], [5.176, 6.732, 5.868], [1.083, 5.178, 8.455], [6.45, 5.825, 7.986], [5.37, 0.556, 8.016], [9.408, 4.208, 19.439], [2.165, 4.24, 17.028], [7.539, 4.243, 23.128], [0.615, 5.543, 19.318], [6.944, 0.698, 17.27], [9.287, 5.605, 21.203], [7.54, 8.024, 24.506], [0.545, 6.777, 22.925], [4.04, 4.248, 23.137], [5.79, 5.359, 23.411], [4.038, 8.026, 24.512], [9.232, 0.346, 21.361], [5.79, 0.115, 23.419], [0.54, 4.247, 23.137], [9.29, 1.478, 24.899], [8.931, 4.4, 17.434], [2.289, 1.482, 24.907], [4.04, 2.778, 24.53], [5.79, 1.48, 24.897], [0.629, 6.83, 20.798], [7.316, 2.005, 20.882], [2.317, 5.473, 21.311], [2.29, 9.175, 24.943], [2.29, 3.927, 24.95], [2.214, 2.82, 21.107], [10.068, 5.045, 14.309], [9.286, 3.923, 24.948], [0.543, 9.501, 23.127], [4.032, 1.529, 22.944], [5.868, 6.167, 21.144], [2.288, 6.732, 24.89], [4.584, 7.27, 14.922], [7.538, 1.525, 22.942], [7.418, 3.665, 19.553], [9.3, 2.821, 20.977], [4.114, 0.12, 19.27], [3.549, 7.665, 16.954], [9.027, 9.881, 19.636], [0.31, 0.214, 19.272], [4.028, 6.777, 22.926], [7.261, 8.169, 17.716], [0.542, 8.025, 24.511], [5.792, 9.171, 24.938], [2.29, 0.121, 23.424], [7.54, 9.498, 23.12], [2.396, 7.83, 20.249], [7.927, 6.277, 18.857], [4.038, 9.502, 23.127], [4.006, 1.448, 20.749], [0.54, 2.778, 24.531], [5.464, 3.705, 18.786], [9.291, 6.728, 24.879], [0.52, 1.624, 20.813], [9.29, 5.358, 23.411], [2.289, 5.365, 23.415], [7.706, 6.937, 20.772], [8.623, 9.517, 17.616], [5.793, 3.924, 24.949], [5.82, 2.225, 17.51], [5.825, 0.534, 21.37], [5.788, 6.73, 24.877], [0.542, 1.53, 22.944], [7.54, 2.776, 24.527], [7.201, 8.591, 19.759], [5.465, 2.947, 20.754], [9.288, 9.168, 24.937], [9.648, 8.108, 20.482], [2.226, 4.05, 19.576], [9.291, 0.115, 23.42], [2.221, 0.3, 21.25], [7.538, 6.771, 22.923], [3.912, 6.58, 20.77], [8.577, 0.884, 14.486], [0.226, 5.882, 14.76], [2.201, 3.276, 16.369], [9.741, 1.172, 14.575], [7.704, 0.921, 19.183], [5.96, 9.478, 17.093], [3.61, 2.738, 18.97], [1.408, 9.829, 15.022], [1.575, 9.814, 16.182], [4.066, 7.472, 15.933], [6.866, 4.652, 14.623], [2.228, 2.327, 15.724], [1.29, 9.815, 13.883], [6.184, 5.005, 17.404], [3.969, 5.307, 19.283], [7.784, 6.767, 16.386], [5.78, 4.308, 14.851], [6.863, 7.325, 12.525], [4.687, 3.982, 15.035], [0.529, 2.967, 19.144], [2.356, 9.695, 18.765], [0.912, 6.7, 15.222], [7.704, 0.977, 15.465]]}, "structure_after_r2SCAN": {"cell_angstrom": [10.5, 10.5, 30.0], "elements": "O O Si Si Si Si O Si O O O Si O O O O O O O O Si Si Si Si O O O O O O O Si O O O O O O Si O Si O O O Si Si Si Si O O Si Si Si O O O Si O O O O O O Si Si Si O O O O O O Hf O O O Hf O Hf O O Hf Hf O Hf O O O O Hf O Hf Hf O O O O O O O O O O O O O O O O Hf O O Hf Hf O Hf O O O O Hf Hf Hf O Hf Hf Hf Hf O O O O O O Hf O O O O Hf Hf O O Hf C C C O O O O C O C O O O O O O C La O O La O O", "tags": "01000011111001110101001001000010001001101101101111101111101100010011000011211122222122212221112211222121211111121222211212121221121122211211212111111111111111111111111", "positions_angstrom": [[1.488, 1.186, 6.85], [3.617, 1.511, 9.714], [5.208, 3.607, 6.194], [2.001, 6.512, 8.415], [0.108, 1.765, 7.544], [2.524, 10.424, 6.624], [0.221, 3.814, 10.992], [8.017, 1.066, 11.798], [3.601, 3.325, 11.603], [3.914, 0.687, 12.195], [6.982, 2.333, 11.955], [10.142, 4.735, 7.844], [2.964, 9.984, 8.143], [9.644, 8.919, 10.393], [4.738, 9.701, 10.184], [8.034, 0.351, 13.269], [0.076, 7.246, 5.05], [9.021, 7.753, 12.744], [6.92, 10.474, 6.062], [5.68, 9.207, 12.708], [5.449, 0.636, 6.396], [6.545, 5.991, 6.335], [4.164, 4.809, 11.393], [3.738, 6.014, 6.059], [5.057, 3.62, 7.81], [6.597, 3.796, 9.837], [7.717, 6.801, 5.579], [5.443, 2.107, 5.717], [2.614, 6.814, 5.226], [1.752, 9.341, 5.692], [2.313, 7.15, 9.847], [5.653, 4.68, 8.873], [9.348, 0.839, 7.035], [1.266, 7.563, 7.418], [7.228, 7.932, 10.462], [9.539, 5.99, 7.023], [3.376, 6.123, 7.644], [3.304, 8.577, 11.949], [9.526, 4.833, 10.598], [9.103, 8.836, 6.165], [4.478, 9.686, 11.801], [0.227, 1.781, 9.161], [10.342, 3.314, 7.064], [9.484, 1.628, 11.492], [6.888, 3.839, 11.411], [9.23, 7.217, 5.979], [3.196, 1.793, 11.246], [7.162, 5.532, 16.678], [4.484, 5.225, 9.864], [9.124, 4.445, 9.078], [0.263, 2.206, 10.725], [4.172, 0.146, 9.021], [2.458, 7.325, 11.446], [8.252, 4.678, 11.628], [9.94, 6.357, 10.612], [1.012, 7.631, 12.07], [9.994, 7.735, 11.478], [7.96, 9.428, 8.259], [1.604, 1.656, 11.41], [7.585, 0.062, 10.636], [6.523, 4.466, 5.768], [3.907, 4.44, 5.631], [3.986, 0.092, 5.876], [8.069, 9.168, 9.881], [1.427, 7.761, 5.802], [8.323, 10.082, 6.833], [5.689, 4.784, 12.091], [3.214, 5.959, 12.012], [5.176, 6.732, 5.868], [1.083, 5.178, 8.455], [6.45, 5.825, 7.986], [5.37, 0.556, 8.016], [8.823, 4.338, 18.776], [1.572, 4.372, 16.372], [6.954, 4.391, 22.465], [0.016, 5.677, 18.666], [6.179, 0.783, 16.769], [8.704, 5.74, 20.548], [6.954, 8.172, 23.844], [-0.041, 6.925, 22.262], [3.454, 4.396, 22.474], [5.205, 5.507, 22.748], [3.452, 8.175, 23.85], [8.64, 0.479, 20.693], [5.204, 0.263, 22.756], [-0.046, 4.396, 22.474], [8.704, 1.626, 24.237], [8.335, 4.457, 16.781], [1.703, 1.631, 24.244], [3.454, 2.927, 23.868], [5.204, 1.628, 24.234], [0.033, 6.974, 20.137], [6.734, 2.153, 20.241], [1.724, 5.639, 20.655], [1.704, 9.323, 24.281], [1.704, 4.075, 24.287], [1.606, 2.978, 20.486], [9.965, 5.266, 14.162], [8.7, 4.071, 24.286], [-0.043, 9.65, 22.464], [3.446, 1.678, 22.281], [5.275, 6.285, 20.46], [1.702, 6.88, 24.228], [3.991, 7.028, 14.749], [6.952, 1.673, 22.279], [6.821, 3.825, 18.937], [8.718, 2.958, 20.318], [3.588, 0.288, 18.585], [2.878, 7.746, 16.657], [8.443, 9.992, 18.966], [-0.281, 0.321, 18.618], [3.442, 6.926, 22.264], [6.716, 8.236, 17.015], [-0.044, 8.173, 23.849], [5.206, 9.319, 24.276], [1.704, 0.269, 22.762], [6.954, 9.646, 22.458], [1.783, 7.983, 19.58], [7.44, 6.394, 18.157], [3.452, 9.65, 22.464], [3.427, 1.596, 20.094], [-0.046, 2.926, 23.869], [4.854, 3.893, 18.192], [8.705, 6.876, 24.216], [-0.073, 1.752, 20.144], [8.704, 5.507, 22.748], [1.704, 5.513, 22.753], [7.115, 7.042, 20.089], [8.036, 9.602, 16.967], [5.207, 4.073, 24.287], [5.189, 2.403, 16.926], [5.241, 0.673, 20.712], [5.202, 6.879, 24.215], [-0.044, 1.678, 22.282], [6.954, 2.924, 23.865], [6.596, 8.668, 19.052], [4.876, 3.098, 20.133], [8.703, 9.316, 24.274], [9.039, 8.241, 19.844], [1.62, 4.188, 18.951], [8.706, 0.263, 22.757], [1.653, 0.446, 20.559], [6.952, 6.919, 22.26], [3.306, 6.746, 20.108], [8.285, 0.933, 14.465], [-0.139, 6.194, 14.723], [1.596, 3.369, 15.763], [9.403, 1.149, 14.863], [7.079, 1.019, 18.564], [5.338, 9.482, 16.464], [3.007, 2.886, 18.353], [0.946, 10.11, 14.36], [1.245, 9.989, 15.49], [3.436, 7.396, 15.693], [6.536, 3.964, 14.555], [1.627, 2.399, 15.15], [0.713, 10.189, 13.239], [5.581, 5.233, 16.838], [3.355, 5.457, 18.639], [7.244, 6.802, 15.637], [5.374, 3.864, 14.568], [6.875, 7.319, 12.612], [4.211, 3.795, 14.52], [-0.048, 3.089, 18.493], [1.8, 9.863, 18.083], [0.274, 7.108, 15.32], [7.182, 1.187, 15.128]]}, "run_times": ["melt and quench of 2 cells with the learned potential PET-MAD, 64 runs (167 atoms): 2,798 to 6,594 s each on 4 vCPUs (AMD EPYC, Intel Xeon).", "r²SCAN relaxation, 121 runs (167 atoms): 194 to 1,022 s each on 16 vCPUs (AMD EPYC, Intel Xeon).", "HSE06 single point, 4 runs (167 atoms): 457 to 934 s each on 16 vCPUs (AMD EPYC, Intel Xeon)."]}